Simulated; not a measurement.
{"formula": "K2Li4UO6", "space_group": "P-3m1", "property": "electronic permittivity and Born charges", "method": {"name": "HSE06 perturbation theory, with the ions held, on the structure from r²SCAN", "program": "dft", "known_error": "In our tests of HSE06 on 19 crystals without moments, the electronic permittivity was typically 2% from the measured one, and at worst 35% too low, but no tested crystal had Pa or a heavier actinide."}, "notes": ["The indices and the reflectance, at normal incidence, hold well below the gap and above the vibrations, and the polarisability is by Clausius and Mossotti's relation. A single permittivity is a mean over directions, and the single index and the reflectance follow from the mean electronic permittivity. The principal indices are listed lowest first, and the birefringence is their spread.", "Tensors have x along a and y in the plane of a and b, and a Born tensor is that of the atom at its site's listed position, with a row for each direction of the field. An element's sites are numbered in the structure's order.", "The values leave out spin–orbit coupling.", "The remaining notes are on the crystal's structure and ground state.", "Where empty 5f levels set the gap, that in r²SCAN can be far narrower than a hybrid functional's, and we haven't tested it against measurement.", "With spin–orbit coupling a gap in r²SCAN is usually too narrow, so it needn't be nearer the real one than the gap without."], "caution": "Some of these results are doubtful; see the notes after them.", "values": {"electronic_permittivity": 2.95, "refractive_index": 1.72, "principal_refractive_indices": [1.704, 1.725, 1.725], "birefringence": 0.021, "reflectance_below_the_gap": 0.07, "electronic_polarisability_Å3_per_formula_unit": 16.6, "electronic_permittivity_tensor": [[2.98, 0, 0], [0, 2.98, 0], [0, 0, 2.9]], "born_charges_e": [{"site": "K", "mean": 1.32, "tensor": [[1.26, 0, 0], [0, 1.26, 0], [0, 0, 1.44]]}, {"site": "Li1", "mean": 1.02, "tensor": [[0.71, 0, 0], [0, 0.71, 0], [0, 0, 1.65]]}, {"site": "Li2", "mean": 1.01, "tensor": [[1.61, 0, 0], [0, 0.73, -0.02], [0, 0, 0.68]]}, {"site": "U", "mean": 4.56, "tensor": [[4.76, 0, 0], [0, 4.76, 0], [0, 0, 4.15]]}, {"site": "O", "mean": -1.87, "tensor": [[-2.3, 0.66, -0.74], [0.66, -1.54, 0.43], [-0.7, 0.41, -1.79]]}]}, "structure": {"cell": {"a": 6.038, "c": 5.587}, "sites": [["K", "2d", "1/3", "2/3", 0.0387], ["Li", "1a", 0, 0, 0], ["Li", "3f", 0.5, 0, 0.5], ["U", "1b", 0, 0, 0.5], ["O", "6i", 0.1648, 0.8352, 0.7064]], "relaxed_in": "r²SCAN", "starting_structure": "a calculated one from the Materials Project"}, "ground_state": {"method": "r²SCAN", "program": "dft", "energy_above_hull_meV_per_atom": 155, "magnetic_order": "none"}, "notes_on_the_results": {"notes": ["The structure's stability wasn't tested in HSE06. In r²SCAN a vibration at Γ is imaginary, at 177i cm⁻¹."]}, "run_times": {"this_property": ["HSE06 single point (13 atoms, 36 k-points): 32 s on 16 vCPUs (Intel Xeon).", "HSE06 DFPT permittivity and Born charges with their ground state (13 atoms, 36 k-points): 2.1 min on 16 vCPUs (Intel Xeon).", "Together these used 43 vCPU-minutes."]}}